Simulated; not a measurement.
{"series": "Bi on Te's site in different crystals", "what_changes": "the host, in order of its band gap", "about": "These values are gathered from the members' own records, and the series may have further members that aren't given here. A pair of members is compared in the methods that have both. The methods disagree on it if two put it in opposite orders, each by more than any stated margin, and it's otherwise too close to tell if one is within that margin. Signs are counted likewise. A percentage is null where the mean size is within the margin. Agreement between methods doesn't show that they're right.", "quantities": [{"quantity": "the donor level, at which it stops being positive, in eV below the conduction-band bottom", "methods_and_checks": ["Each member is one guest atom in a supercell at one k-point, corrected for the cell's size, and usually by a larger cell in r²SCAN, which in narrow gaps has four. With VASP its structures were searched for in PBEsol and relaxed in r²SCAN, with rVV10 where that is named. The hybrids HSE06 and DD-RSH-CAM, in our DFT code, start mainly from those and from each other's, and r²SCAN's levels are set against HSE06's band edges, so the three aren't independent. Spin–orbit coupling is left out. Where an element has several sites, members may be on different ones. A value that isn't settled is left out, and the members' own records have further doubts. On 104 measured levels r²SCAN was 14% of the gap off on average, which passed our mark. It missed on 3d metals on a site and in Ge. On 105 measured levels HSE06 was 13% of the gap off on average, which passed our mark. It missed on 3d metals on a site, on interstitials and in Ge. On 98 measured levels DD-RSH-CAM was 16% of the gap off on average, which passed our mark. It missed on 3d metals on a site, on interstitials, in Ge, on single acceptors, on interstitial hydrogen and on 3d metals. The tests of the method as it's run here weren't blind: the calculation, and our rules for which values count, were refined after results on those cases had been seen, though nothing was fitted to them. In earlier blind tests against measurement, all three passed our mark on hydrogen and missed it on single donors, and r²SCAN passed it on 3d metals and missed it on single acceptors. A level in the gap is never negative, so the tally of signs says nothing here."], "members": [{"member": "Sb2Te3 (R-3m)", "note": "None was found in each method."}, {"member": "Te (P3_121)", "note": "None was found in each method."}, {"member": "GeTe (R3m)", "note": "None was found in each method."}, {"member": "MoTe2 (P6_3/mmc)", "note": "None was found in each method."}, {"member": "CdTe (F-43m)", "note": "It isn't settled in r²SCAN+rVV10.", "HSE06": 1.44, "DD-RSH-CAM": 1.66}, {"member": "ZnTe (F-43m)", "r²SCAN+rVV10": 2.11, "HSE06": 2.19, "DD-RSH-CAM": 2.49}, {"member": "Mg3CdTe4 (P-43m)", "r²SCAN+rVV10": 2.16, "HSE06": 2.21, "DD-RSH-CAM": 2.51}, {"member": "TeO2 (P4_12_12)", "note": "It is (+1/−1) in r²SCAN. It isn't settled in HSE06 and DD-RSH-CAM.", "r²SCAN": 3.23}], "agreement": {"margin": 0.05, "all methods": {"on_each_member's_sign": {"agree": 3, "disagree": 0}, "on_each_pair's_order": {"agree": 2, "disagree": 0, "too_close_to_tell": 1}}, "DD-RSH-CAM against HSE06": {"on_each_member's_sign": {"agree": 3, "disagree": 0}, "on_each_pair's_order": {"agree": 2, "disagree": 0, "too_close_to_tell": 1}, "mean_difference": 0.273, "mean_absolute_difference_as_percent_of_the_mean_size": 14.0, "mean_absolute_difference_in_changes_between_members_as_percent_of_their_mean_size": 10.4}, "r²SCAN+rVV10 against HSE06": {"on_each_member's_sign": {"agree": 2, "disagree": 0}, "on_each_pair's_order": {"agree": 0, "disagree": 0, "too_close_to_tell": 1}, "mean_difference": -0.065, "mean_absolute_difference_as_percent_of_the_mean_size": 3.0, "mean_absolute_difference_in_changes_between_members_as_percent_of_their_mean_size": null}}}, {"quantity": "the acceptor level, at which it turns negative, in eV above the valence-band top", "methods_and_checks": ["Each member is one guest atom in a supercell at one k-point, corrected for the cell's size, and usually by a larger cell in r²SCAN, which in narrow gaps has four. With VASP its structures were searched for in PBEsol and relaxed in r²SCAN, with rVV10 where that is named. The hybrids HSE06 and DD-RSH-CAM, in our DFT code, start mainly from those and from each other's, and r²SCAN's levels are set against HSE06's band edges, so the three aren't independent. Spin–orbit coupling is left out. Where an element has several sites, members may be on different ones. A value that isn't settled is left out, and the members' own records have further doubts. On 104 measured levels r²SCAN was 14% of the gap off on average, which passed our mark. It missed on 3d metals on a site and in Ge. On 105 measured levels HSE06 was 13% of the gap off on average, which passed our mark. It missed on 3d metals on a site, on interstitials and in Ge. On 98 measured levels DD-RSH-CAM was 16% of the gap off on average, which passed our mark. It missed on 3d metals on a site, on interstitials, in Ge, on single acceptors, on interstitial hydrogen and on 3d metals. The tests of the method as it's run here weren't blind: the calculation, and our rules for which values count, were refined after results on those cases had been seen, though nothing was fitted to them. In earlier blind tests against measurement, all three passed our mark on hydrogen and missed it on single donors, and r²SCAN passed it on 3d metals and missed it on single acceptors. A level in the gap is never negative, so the tally of signs says nothing here."], "members": [{"member": "Sb2Te3 (R-3m)", "note": "A hydrogen-like model gives it in each method.", "r²SCAN+rVV10": 0.0, "HSE06": 0.0, "DD-RSH-CAM": 0.0}, {"member": "Te (P3_121)", "note": "A hydrogen-like model gives it in each method.", "r²SCAN+rVV10": 0.0, "HSE06": 0.0, "DD-RSH-CAM": 0.0}, {"member": "GeTe (R3m)", "note": "A hydrogen-like model gives it in each method.", "r²SCAN+rVV10": 0.0, "HSE06": 0.0, "DD-RSH-CAM": 0.0}, {"member": "MoTe2 (P6_3/mmc)", "note": "A hydrogen-like model gives it in r²SCAN+rVV10. A spread carrier makes it less sure in HSE06 and DD-RSH-CAM.", "r²SCAN+rVV10": 0.08, "HSE06": 0.11, "DD-RSH-CAM": 0.15}, {"member": "CdTe (F-43m)", "note": "It rests on a trapped carrier's orbital in r²SCAN+rVV10.", "r²SCAN+rVV10": 0.7, "HSE06": 0.6, "DD-RSH-CAM": 0.78}, {"member": "ZnTe (F-43m)", "r²SCAN+rVV10": 0.67, "HSE06": 0.56, "DD-RSH-CAM": 0.76}, {"member": "Mg3CdTe4 (P-43m)", "r²SCAN+rVV10": 1.21, "HSE06": 1.13, "DD-RSH-CAM": 1.43}, {"member": "TeO2 (P4_12_12)", "note": "It is (+1/−1) in r²SCAN. It isn't settled in HSE06 and DD-RSH-CAM.", "r²SCAN": 0.93}], "agreement": {"margin": 0.05, "all methods": {"on_each_member's_sign": {"agree": 4, "disagree": 0, "too_close_to_tell": 3}, "on_each_pair's_order": {"agree": 17, "disagree": 0, "too_close_to_tell": 4}}, "HSE06 against r²SCAN+rVV10": {"on_each_member's_sign": {"agree": 4, "disagree": 0, "too_close_to_tell": 3}, "on_each_pair's_order": {"agree": 17, "disagree": 0, "too_close_to_tell": 4}, "mean_difference": -0.0371, "mean_absolute_difference_as_percent_of_the_mean_size": 12.0, "mean_absolute_difference_in_changes_between_members_as_percent_of_their_mean_size": 12.3}, "DD-RSH-CAM against r²SCAN+rVV10": {"on_each_member's_sign": {"agree": 4, "disagree": 0, "too_close_to_tell": 3}, "on_each_pair's_order": {"agree": 17, "disagree": 0, "too_close_to_tell": 4}, "mean_difference": 0.0657, "mean_absolute_difference_as_percent_of_the_mean_size": 17.3, "mean_absolute_difference_in_changes_between_members_as_percent_of_their_mean_size": 16.1}}}, {"quantity": "formation energy from the elements at 0 K, with the Fermi level in mid-gap, in eV", "methods_and_checks": ["The guest comes from its element at 0 K, and any atom that it replaces returns to its own, so no compound limits their chemical potentials. The Fermi level is in the middle of HSE06's gap, and each method has its own lowest charge there. The elements have r²SCAN's structures and magnetic orders in each method, but for weak moments and moves worth under 0.05 eV, and any change that r²SCAN found in a larger supercell is added in each. Unless it's noted otherwise, the r²SCAN and rev-vdW-DF2 values are VASP's, shifted by our DFT code's difference from it on single points in r²SCAN. The HSE06 value comes from the same code and supercells as its levels, with no dispersion forces. The rev-vdW-DF2 value comes from single points in VASP on r²SCAN's structures and spins, at each charge within 0.5 eV of the lowest in r²SCAN. HSE06's and rev-vdW-DF2's formation energies haven't been checked against measurements."], "members": [{"member": "Sb2Te3 (R-3m)", "r²SCAN+rVV10": 0.21, "HSE06": 0.17, "rev-vdW-DF2": 0.17}, {"member": "Te (P3_121)", "r²SCAN+rVV10": -0.01, "HSE06": 0.01, "rev-vdW-DF2": 0.0}, {"member": "GeTe (R3m)", "r²SCAN+rVV10": 0.64, "HSE06": 0.68, "rev-vdW-DF2": 0.64}, {"member": "MoTe2 (P6_3/mmc)", "r²SCAN+rVV10": 1.26, "HSE06": 1.18, "rev-vdW-DF2": 1.17}, {"member": "CdTe (F-43m)", "r²SCAN+rVV10": 2.04, "HSE06": 2.11, "rev-vdW-DF2": 1.82}, {"member": "ZnTe (F-43m)", "r²SCAN+rVV10": 1.71, "HSE06": 1.81, "rev-vdW-DF2": 1.53}, {"member": "Mg3CdTe4 (P-43m)", "r²SCAN+rVV10": 2.53, "HSE06": 2.51, "rev-vdW-DF2": 2.3}, {"member": "TeO2 (P4_12_12)", "r²SCAN": -0.75, "HSE06": -0.71, "rev-vdW-DF2": -0.79}], "agreement": {"margin": 0.1, "all methods": {"on_each_member's_sign": {"agree": 7, "disagree": 0, "too_close_to_tell": 1}, "on_each_pair's_order": {"agree": 28, "disagree": 0}}, "rev-vdW-DF2 against HSE06": {"on_each_member's_sign": {"agree": 7, "disagree": 0, "too_close_to_tell": 1}, "on_each_pair's_order": {"agree": 28, "disagree": 0}, "mean_difference": -0.115, "mean_absolute_difference_as_percent_of_the_mean_size": 10.0, "mean_absolute_difference_in_changes_between_members_as_percent_of_their_mean_size": 10.5}, "r²SCAN+rVV10 against HSE06": {"on_each_member's_sign": {"agree": 6, "disagree": 0, "too_close_to_tell": 1}, "on_each_pair's_order": {"agree": 21, "disagree": 0}, "mean_difference": -0.0129, "mean_absolute_difference_as_percent_of_the_mean_size": 4.4, "mean_absolute_difference_in_changes_between_members_as_percent_of_their_mean_size": 6.6}}}]}